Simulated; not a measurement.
{"formula": "Co2(PO4)F", "space_group": "C2/c", "property": "electric field gradients and quadrupole couplings", "method": {"name": "r²SCAN+U (U = 2.3 eV on Co)", "program": "dft", "known_error": "In our tests on 74 crystals, none a known magnet or with a U, 83 quadrupole couplings lay typically 10% from the measured ones, but small ones can be far off, and in four salts with nearly degenerate d orbitals Fe's Mössbauer splittings were mostly 1.6 to 3 times too large."}, "notes": ["The gradients are for atoms at rest. Vzz is the tensor's principal value of largest size. A coupling is the size of eQVzz/h, for the isotope's tabulated quadrupole moment Q (Stone, IAEA, INDC(NDS)-0833, 2021). A site's number counts its element's sites in the structure's order.", "The gradients are those of the magnetic state, whose order, uneven filling of the orbitals or slight distortion can give a site a gradient or an asymmetry that the structure's symmetry forbids. Where it makes a site's atoms differ, the largest is given. An NQR line leaves out the hyperfine field of that order, which would split it.", "The remaining notes are on the crystal's structure and ground state.", "In our tests on oxides, the gap in r²SCAN with a U missed measured ones by 0.5 eV on average, and was about as often too wide as too narrow.", "r²SCAN+U can choose the wrong magnetic order, or give one to a crystal that really has none."], "caution": "Some of these results are doubtful; see the notes after them.", "values": {"sites": {"Co1": {"Vzz_1e21_V_per_m2": -8.45, "asymmetry": 0.66, "Vzz_axis": "towards a neighbouring O", "isotope": "59Co", "quadrupole_coupling_size_MHz": 85.8, "highest_NQR_line_MHz": 17.5}, "Co2": {"Vzz_1e21_V_per_m2": -8.24, "asymmetry": 0.82, "Vzz_axis": "at 19° to its shortest bond (to O)", "isotope": "59Co", "quadrupole_coupling_size_MHz": 83.6, "highest_NQR_line_MHz": 16.6}, "P": {"Vzz_1e21_V_per_m2": 0.73, "asymmetry": 0.59}, "O1": {"Vzz_1e21_V_per_m2": 8.45, "asymmetry": 0.68, "isotope": "17O", "quadrupole_coupling_size_MHz": 5.23, "highest_NQR_line_MHz": 1.46}, "O2": {"Vzz_1e21_V_per_m2": 8.74, "asymmetry": 0.87, "isotope": "17O", "quadrupole_coupling_size_MHz": 5.41, "highest_NQR_line_MHz": 1.46}, "O3": {"Vzz_1e21_V_per_m2": 8.36, "asymmetry": 0.6, "isotope": "17O", "quadrupole_coupling_size_MHz": 5.18, "highest_NQR_line_MHz": 1.46}, "O4": {"Vzz_1e21_V_per_m2": 8.99, "asymmetry": 0.65, "isotope": "17O", "quadrupole_coupling_size_MHz": 5.56, "highest_NQR_line_MHz": 1.56}, "F": {"Vzz_1e21_V_per_m2": 5.13, "asymmetry": 0.48}}}, "structure": {"cell": {"a": 13.042, "b": 6.408, "c": 9.776, "beta": 119.23}, "sites": [["Co", "8f", 0.0577, 0.2204, 0.0039], ["Co", "8f", 0.1547, 0.3987, 0.356], ["P", "8f", 0.1759, 0.0979, 0.8085], ["O", "8f", 0.0802, 0.0406, 0.6414], ["O", "8f", 0.1321, 0.2857, 0.8649], ["O", "8f", 0.1952, 0.0847, 0.421], ["O", "8f", 0.2109, 0.3449, 0.1941], ["F", "8f", 0.0094, 0.3937, 0.3874]], "relaxed_in": "r²SCAN+U (U = 2.3 eV on Co)", "starting_structure": "a calculated one from the Materials Project"}, "ground_state": {"method": "r²SCAN+U", "program": "dft", "energy_above_hull_meV_per_atom": 0, "magnetic_order": "antiferromagnetic"}, "notes_on_the_results": {"notes": ["By Löwdin's projections, Co1's d orbitals hold 7.20 electrons, and dxy + dx²−y² − (dxz + dyz)/2 − dz² is −0.24, with z along the axis of Vzz; Co2's d orbitals hold 7.19 electrons, and dxy + dx²−y² − (dxz + dyz)/2 − dz² is −0.20, with z along the axis of Vzz. These counts move charge from anions to cations, so they compare only between sites with like neighbours, and to about 0.03 electron. A positive imbalance makes Vzz more positive, but uneven p orbitals, which aren't counted, often outweigh it.", "Where the asymmetry is near 1, Vzz's sign and axis say little.", "The remaining notes are on the crystal's structure and ground state.", "The electrons with a U may settle in several states, and this is the lowest that a search found in this cell."]}, "run_times": {"this_property": ["r²SCAN+U single point with electric field gradients (32 atoms, 120 k-points, spin-polarised): 1.8 min on 16 vCPUs (AMD EPYC).", "r²SCAN+U single point (32 atoms, 120 k-points, spin-polarised): 2.0 min on 16 vCPUs (AMD EPYC).", "Together these used 60 vCPU-minutes."]}}